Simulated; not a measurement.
{"formula": "GdScS3", "space_group": "Pnma", "property": "a calculation that gave no result", "of": {"calculation": "magnetocrystalline anisotropy", "settings": {"functional": "r2SCAN", "self-consistent": true}}, "method": {"name": "magnetocrystalline anisotropy, for the crystal as relaxed in r²SCAN", "program": "dft"}, "notes": ["The remaining notes are on the crystal's structure and ground state.", "The gap in r²SCAN is typically 20 to 30% too narrow, by our tests.", "r²SCAN can choose the wrong magnetic order, or give one to a crystal that really has none."], "caution": "The crystal's structure or ground state is in some doubt; see the notes after the results.", "structure": {"cell": {"a": 7.055, "b": 9.525, "c": 6.418}, "sites": [["Gd", "4c", 0.0993, 0.25, 0.4611], ["Sc", "4a", 0, 0, 0], ["S", "4c", 0.4549, 0.25, 0.6396], ["S", "8d", 0.1855, 0.5681, 0.6769]], "relaxed_in": "r²SCAN", "starting_structure": "a measured one from the Crystallography Open Database"}, "ground_state": {"method": "r²SCAN", "program": "dft", "energy_above_hull_meV_per_atom": 0, "magnetic_order": "antiferromagnetic", "kind_of_order_is_decided_in_this_method": false}, "notes_on_the_results": {"notes": ["The anisotropy is not settled, since the spins' response to spin–orbit coupling comes out unstable. An unstable response may be the method's fault, or the calculated collinear order may be no minimum.", "The remaining notes are on the crystal's structure and ground state.", "The magnetic order is undecided, since the lowest states are too close to rank with confidence.", "The gap depends on the order: in r²SCAN and on the same k-points, another state, with a net moment of 3.5 μB per formula unit, has a gap that is 0.07 eV narrower."]}, "run_times": {"this_calculation": ["r²SCAN single point with force-theorem magnetic anisotropy, stopped by an error, 3 runs (20 atoms, 24 k-points, spin-polarised): 70 to 90 s each on 16 vCPUs (AMD EPYC), summing to 3.9 min."]}}